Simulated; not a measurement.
{"formula": "LaSiO3F", "space_group": "P-62c", "property": "phonon spectrum", "method": {"name": "harmonic phonons by finite displacements in r²SCAN", "program": "The DFT code for the forces and phonopy 4.13 for the interpolation, with our own scripts for the force constants and sums", "known_error": "In our tests of r²SCAN on insulators without moments, the highest optical frequency at Γ, without any longitudinal shift, was typically 1.3% from the measured one (91 crystals) and the entropy at 298 K 1.2% (62), with nine in ten within about 6 and 4%, but one soft polar mode was 30% too low."}, "notes": ["The force constants are from frozen waves at 4 distinct wavevectors, on a superlattice that is at least 14 Å across.", "The LO–TO splitting is from Born charges and ε∞ found by perturbation theory with r²SCAN.", "The sums over the modes are given whether or not the crystal survives to each temperature, and leave out anharmonicity and thermal expansion.", "An instability between the calculated wavevectors could be missed, as could a weak one to a uniform strain.", "The Debye temperature is that of a Debye spectrum with the same mean frequency, and can lie far from the usual one, which rests on the sound waves.", "The dispersion's lines are in the reciprocal axes of the conventional cell, and run from Γ up to the wave that doubles the primitive cell. A point with * is interpolated, which is least sure for the lowest branches, and can make a real mode imaginary. At ζ = 0 the longitudinal modes have their shift for that direction. Only the lowest and the highest modes are listed, and … stands for the rest.", "The remaining notes are on the crystal's structure and ground state.", "The gap in r²SCAN is typically 20 to 30% too narrow, by our tests."], "values": {"has_imaginary_modes": false, "highest_frequency_cm-1": 1145, "optical_frequencies_at_gamma_cm-1": [60, 60, 82, 82, 92, 92, 117, 117, 117, 119, 124, 124, 128, 128, 132, 143, 150, 152, 152, 165, 176, 181, 181, 181, 184, 184, 194, 201, 204, 204, 210, 220, 225, 225, 241, 246, 246, 248, 251, 263, 263, 275, 279, 291, 291, 292, 292, 297, 297, 298, 298, 303, 303, 308, 308, 335, 335, 341, 347, 361, 361, 367, 367, 390, 390, 392, 392, 439, 439, 458, 458, 459, 459, 460, 461, 502, 502, 524, 537, 546, 549, 571, 573, 692, 692, 696, 696, 893, 893, 912, 912, 931, 931, 961, 961, 965, 965, 988, 996, 1025, 1025, 1032, 1047, 1047, 1145], "frequencies_at_zone_boundary_cm-1": {"A": [43, 43, 43, 43, 84, 84, 84, 84, 87, 87, 124, 124, 124, 124, 132, 132, 138, 138, 144, 144, 144, 144, 178, 178, 180, 180, 180, 180, 198, 198, 208, 208, 215, 215, 215, 215, 232, 232, 255, 255, 255, 255, 256, 256, 291, 291, 291, 291, 295, 295, 295, 295, 302, 302, 306, 306, 306, 306, 336, 336, 346, 346, 365, 365, 365, 365, 391, 391, 391, 391, 442, 442, 442, 442, 460, 460, 487, 487, 487, 487, 536, 536, 547, 547, 572, 572, 694, 694, 694, 694, 893, 893, 921, 921, 921, 921, 962, 962, 962, 962, 992, 992, 1037, 1037, 1037, 1037, 1143, 1143], "M": [46, 67, 72, 76, 77, 80, 82, 94, 94, 100, 103, 105, 116, 126, 136, 141, 141, 141, 145, 151, 154, 159, 159, 162, 169, 177, 178, 184, 190, 191, 197, 204, 204, 213, 214, 225, 226, 236, 241, 246, 246, 250, 251, 258, 268, 271, 275, 286, 296, 296, 298, 303, 305, 306, 313, 314, 320, 325, 335, 352, 354, 362, 368, 370, 378, 378, 388, 399, 401, 402, 443, 454, 460, 462, 464, 466, 471, 477, 481, 489, 518, 537, 545, 555, 568, 573, 687, 690, 706, 716, 893, 893, 911, 914, 942, 948, 962, 965, 974, 984, 997, 1006, 1024, 1026, 1029, 1051, 1073, 1086], "L": [65, 65, 75, 75, 78, 78, 94, 94, 102, 102, 105, 105, 120, 120, 134, 134, 137, 137, 147, 147, 159, 159, 164, 164, 175, 175, 181, 181, 192, 192, 194, 194, 214, 214, 216, 216, 232, 232, 243, 243, 247, 247, 257, 257, 270, 270, 278, 278, 292, 292, 300, 300, 301, 301, 312, 312, 332, 332, 345, 345, 358, 358, 368, 368, 376, 376, 394, 394, 398, 398, 446, 446, 462, 462, 467, 467, 475, 475, 481, 481, 535, 535, 546, 546, 571, 571, 691, 691, 708, 708, 893, 893, 920, 920, 932, 932, 963, 963, 977, 977, 994, 994, 1040, 1040, 1050, 1050, 1072, 1072]}, "dispersion_cm-1": {"(ζ, 0, 0)": {"ζ = 0": [0, 0, 0, 60, 60, 81, 83, 92, 92, 117, 117, 117, 119, 124, 125, 128, 128, 132, 143, 150, 152, "…", 1007, 1025, 1025, 1032, 1047, 1047, 1145], "ζ = 1/4*": [38, 40, 56, 70, 70, 88, 89, 92, 93, 105, 105, 111, 117, 121, 127, "…", 1025, 1030, 1049, 1054, 1121], "ζ = 1/2": [46, 67, 72, 76, 77, 80, 82, 94, 94, 100, 103, 105, 116, 126, 136, 141, "…", 1026, 1029, 1051, 1073, 1086]}, "(ζ, ζ, 0)": {"ζ = 0": [0, 0, 0, 60, 60, 81, 83, 92, 92, 117, 117, 117, 119, 124, 125, 128, 128, 132, 143, 150, 152, "…", 1007, 1025, 1025, 1032, 1047, 1047, 1145], "ζ = 1/3*": [46, 61, 73, 73, 77, 84, 84, 86, 86, 97, 97, 113, 114, 137, 137, 143, 145, 145, 152, 152, 157, 157, "…", 1006, 1024, 1027, 1027, 1058, 1075, 1075], "ζ = 1/2": [46, 67, 72, 76, 77, 80, 82, 94, 94, 100, 103, 105, 116, 126, 136, 141, "…", 1026, 1029, 1051, 1073, 1086]}, "(0, 0, ζ)": {"ζ = 0": [0, 0, 0, 60, 60, 81, 81, 92, 92, 117, 117, 117, 120, 124, 124, 128, 128, 132, 143, 150, 152, 152, 176, 181, 181, "…", 996, 1025, 1025, 1047, 1047, 1142, 1145], "ζ = 1/4*": [23, 23, 48, 56, 56, 81, 81, 89, 89, 110, 120, 120, 123, 126, 126, 132, 132, 133, 140, 146, 151, 151, 176, "…", 995, 1029, 1029, 1044, 1044, 1142, 1144], "ζ = 1/2": [43, 43, 43, 43, 84, 84, 84, 84, 87, 87, 124, 124, 124, 124, 132, 132, 138, 138, 144, 144, 144, 144, 178, 178, 180, 180, 180, 180, 198, 198, 208, 208, 215, 215, 215, 215, 232, 232, 255, 255, 255, 255, 256, 256, "…", 921, 921, 921, 921, 962, 962, 962, 962, 992, 992, 1037, 1037, 1037, 1037, 1143, 1143]}}, "density_of_states": {"bin_width_cm-1": 100, "percent_of_modes": [9, 20, 19, 17, 10, 6, 2, 2, 2, 9, 6, 0]}, "mean_frequency_cm-1": 409, "mean_frequency_by_element_cm-1": {"La": 136, "Si": 589, "O": 485, "F": 271}, "debye_temperature_of_the_mean_frequency_K": 784, "widest_gap_cm-1": 170, "branch_groups": [{"branches": 70, "range_cm-1": [0, 403], "kinetic_energy_percent": {"O": 41, "La": 25, "F": 25}}, {"branches": 10, "range_cm-1": [439, 502], "kinetic_energy_percent": {"O": 69, "Si": 27}}, {"branches": 4, "range_cm-1": [517, 557], "kinetic_energy_percent": {"O": 83, "Si": 15}}, {"branches": 2, "range_cm-1": [567, 575], "kinetic_energy_percent": {"O": 53, "Si": 47}}, {"branches": 4, "range_cm-1": [687, 723], "kinetic_energy_percent": {"Si": 61, "O": 39}}, {"branches": 2, "range_cm-1": [893, 893], "kinetic_energy_percent": {"O": 83, "Si": 17}}, {"branches": 10, "range_cm-1": [911, 1007], "kinetic_energy_percent": {"O": 77, "Si": 23}}, {"branches": 6, "range_cm-1": [1024, 1145], "kinetic_energy_percent": {"O": 54, "Si": 46}}], "zero_point_energy_meV_per_atom": 76.0, "vibrational_free_energy_meV_per_atom": {"50 K": 76, "100 K": 74, "200 K": 65, "298 K": 48, "600 K": -37, "1000 K": -203}, "vibrational_entropy_J_per_K_mol_atoms": {"50 K": 1.4, "100 K": 5.1, "200 K": 12.9, "298 K": 19.4, "600 K": 33.7, "1000 K": 45.6}, "isochoric_heat_capacity_J_per_K_mol_atoms": {"50 K": 3.0, "100 K": 8.0, "200 K": 14.6, "298 K": 18.0, "600 K": 22.4, "1000 K": 23.9}, "isochoric_specific_heat_at_298_K_J_per_g_K": 0.462, "mean_on_site_force_constant_N_per_m": {"La": 200, "Si": 741, "O": 308, "F": 90}, "rms_displacement_along_one_axis_at_298_K_Å": {"La": 0.077, "Si": 0.068, "O": 0.094, "F": 0.1}, "rms_displacement_along_one_axis_at_0_K_Å": {"La": 0.034, "Si": 0.041, "O": 0.059, "F": 0.062}, "rms_displacement_by_axis_at_298_K_Å": {"La": {"c": 0.084, "perpendicular to c": 0.074}, "Si": {"c": 0.064, "perpendicular to c": 0.07}, "O": {"c": 0.094, "perpendicular to c": 0.095}, "F": {"c": 0.115, "perpendicular to c": 0.092}}}, "structure": {"cell": {"a": 7.082, "c": 10.892}, "sites": [["La", "6g", 0.3558, 0, 0], ["Si", "6h", 0.0468, 0.7751, 0.25], ["O", "6h", 0.2351, 0.0414, 0.25], ["O", "12i", 0.0772, 0.6815, 0.1232], ["F", "2a", 0, 0, 0], ["F", "4f", "1/3", "2/3", 0.5749]], "relaxed_in": "r²SCAN", "starting_structure": "a measured one from the Crystallography Open Database"}, "ground_state": {"method": "r²SCAN", "program": "dft", "energy_above_hull_meV_per_atom": 0, "magnetic_order": "none"}, "notes_on_the_results": {"notes": ["The optical frequencies at Γ are without the shift of the longitudinal modes, which takes none above the highest.", "The zone's boundary is listed only where a wave doubles the cell. The softest mode there has 70% of its kinetic energy on La and 15% on O, and moves the atoms mostly perpendicular to c."]}, "run_times": {"this_property": ["r²SCAN single point (36 atoms, 48 k-points): 45 s on 4 vCPUs (AMD EPYC).", "r²SCAN single point, 90 runs: from 19 s (36 atoms, 48 k-points) to 77 s (72 atoms, 24 k-points) on 16 vCPUs (AMD EPYC), summing to 69 min.", "r²SCAN DFPT permittivity and Born charges with their ground state (36 atoms, 48 k-points, further k-points of its own for the field's response): 26 s on 16 vCPUs (Intel Xeon).", "phonopy, phonon spectrum and thermal properties from given force constants (36 atoms): 13 s on 4 vCPUs (Intel Xeon).", "phonopy, phonon density of states from given force constants (36 atoms): 3 s on 4 vCPUs (Intel Xeon).", "phonopy, phonon dispersion from given force constants (36 atoms): 2 s on 4 vCPUs (Intel Xeon).", "Together these used 19 vCPU-hours."]}}